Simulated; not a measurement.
{"formula": "CsAs2Se3", "space_group": "Pnma", "property": "point defect", "of": {"defect": "Cs vacancy", "site": ["Cs", "4c", 0.0808, 0.25, 0.0964]}, "method": {"name": "r²SCAN+rVV10 supercell at one k-point, searched from several starting structures in PBEsol, corrected for its size, and set against HSE06's band edges", "program": "VASP 6.6.1, with our DFT code for the band edges and the permittivity, and pydefect 0.10.1 for the correction"}, "notes": ["The remaining notes are on the crystal's structure and ground state.", "The gap in r²SCAN+rVV10 is typically 20 to 30% too narrow, by our tests."], "caution": "Some of these results are doubtful; see the notes after them.", "structure": {"cell": {"a": 14.734, "b": 7.474, "c": 13.357}, "sites": [["Cs", "4c", 0.0808, 0.25, 0.0964], ["Cs", "4c", 0.4061, 0.25, 0.0886], ["As", "4c", 0.2896, 0.25, 0.434], ["As", "4c", 0.4852, 0.25, 0.7785], ["As", "8d", 0.2439, 0.5812, 0.2275], ["Se", "4c", 0.0945, 0.25, 0.5936], ["Se", "4c", 0.3918, 0.25, 0.57], ["Se", "8d", 0.1151, 0.5117, 0.3372], ["Se", "8d", 0.1396, 0.0085, 0.8545]], "relaxed_in": "r²SCAN+rVV10", "starting_structure": "a calculated one from the Materials Project"}, "values": {"stable_charges": null, "transition_levels": null, "formation_energy_with_fermi_level_at_valence_band_top_eV": null, "formation_energy_with_fermi_level_in_mid_gap_eV": null}, "ground_state": {"method": "r²SCAN+rVV10", "program": "our DFT code", "energy_above_hull_meV_per_atom": 0, "magnetic_order": "none"}, "notes_on_the_results": {"notes": ["Charges from +3 to −1 were calculated, in a supercell of 96 atoms whose images lie 14.9 Å apart. There, at one mean-value k-point, away from Γ, VASP relaxed nine defect structures with PBEsol, and then, with r²SCAN+rVV10, the best at each charge that the defect held. A relaxation stops, often at its first step in the second functional, once it is predicted to gain under 4 meV more in the first or 8 meV in the second, and that gain is counted. One that runs out of steps may have up to 50 meV left. The size correction (after Kumagai and Oba) uses a static permittivity of 10.2 to 16.5 by axis. Of two sites it is on the one that is lowest at a charge of +1, by 0.00 eV in PBEsol. Its other charges were started only there, and on another site its levels may differ.", "The band edges are HSE06's, by our DFT code, 2.1 eV apart. Aligned by the mean electrostatic potential, HSE06's valence-band top lies 0.19 eV below r²SCAN+rVV10's, and its conduction-band bottom 0.23 eV above r²SCAN+rVV10's, whose gap is 1.67 eV with the supercell's settings. Unless it is said below, a deep level stays put while those edges move, so its depth changes by that edge's shift.", "The defect's levels aren't settled, since at a charge of +3 the whole cell rearranged. Started from the same rearrangement, the perfect supercell gains nothing that matters in PBEsol, so the rearrangement is the defect's own, and reaches too far for this cell.", "The study goes on without counting those runs of the defect, so none of the numbers below is settled. That leaves no calculated state at a charge of +3, though one there may be stable. It may lie far lower, so any formation energy below may be far too high, and any charge beyond those that were calculated is a guess. As the Fermi level rises through the gap, the defect's charge goes from 0 to −1. (0/−1) isn't settled: at a charge of 0, the search for a trapped hole found only one that has at most a quarter of its orbital on any one atom, and whose depth this method can't give. It isn't known whether the defect can turn positive.", "At a charge of −1, its 9 nearest Se (at first 3.56 to 3.84 Å away) move by up to 0.1 Å outwards and 0.2 Å inwards, and its 3 nearest As (at first 3.87 to 4.31 Å away) move about 0.05 Å inwards.", "Formation energy, not settled: 0.56 eV with the Fermi level in mid-gap (1.53 eV or less at the valence-band top and −0.48 eV at the conduction-band bottom), under the conditions of growth that favour the defect most, with a chemical potential, counted from the element at 0 K, of −2.70 eV for Cs, in equilibrium with solid As₂Se₃ from the Materials Project. Under the conditions that favour it least, it costs 0.31 eV more. Where the energy is below zero, the defect would form until it had moved the Fermi level.", "At a charge of +3 at least one starting structure didn't settle, or rearranged the whole cell, and is left out.", "These further numbers aren't settled. A state at a charge of +3 isn't counted, since the whole cell rearranged. If it is counted, then by r²SCAN+rVV10's own states, at +3 and −1, the uncounted state at a charge of +3 misses being stable by 0.11 eV. A carrier in a wide orbital is counted from its band edge there, and moves with it from r²SCAN to HSE06. The energy of a hole in a wide orbital depends on the cell. At its one k-point, the perfect crystal's highest filled level lies 0.06 eV below the valence-band top. At a charge of 0 the search for a trapped hole found one that is bound by 0.28 eV, but only 19% of it lies on its leading atom. The distortion that traps the hole costs 0.28 eV, so that its light would peak at 1.52 eV."], "on_the_method": {"known_error": "This sort of defect wasn't checked systematically, but donors' levels deeper than 0.1 eV were 0.4 eV from measured ones on average, and anion vacancies' 0.6 eV; formation energies were 0.5 eV off for Schottky and Frenkel pairs, nearly all in halides, and a like calculation of neutral oxygen vacancies was 0.8 eV off."}}, "run_times": {"this_property": ["Our DFT code, r²SCAN single point, 2 runs (48 atoms): 22 s (12 k-points) and 33 s (45 k-points) on 16 vCPUs (AMD EPYC).", "Our DFT code, r²SCAN single point with band energies, 3 runs (48 atoms): from 36 s (16 k-points, bands at 4 k-points) to 1.9 min (12 k-points, bands at 57 k-points) on 16 vCPUs (AMD EPYC), summing to 4.0 min.", "Our DFT code, HSE06 single point with band energies (48 atoms, 4 k-points, bands at 3 k-points): 1.9 h on 32 vCPUs (AMD EPYC).", "Our DFT code, r²SCAN DFPT Γ-point phonons, permittivity and Born charges with their ground state (48 atoms, 12 k-points, further k-points of its own for the field's response): 8.6 min on 16 vCPUs (AMD EPYC).", "pydefect, finite-size charge corrections, 28 runs: 2 to 5 s each on 4 vCPUs (AMD EPYC), summing to 86 s.", "Its runs, timed or not, include those on the perfect crystal, and any on an element, but not those behind its hull of competing phases."]}}